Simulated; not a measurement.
{"formula": "HfMo2O8", "space_group": "P-31c", "property": "Bader charges", "method": {"name": "r²SCAN+rVV10, with Bader's analysis of the density", "program": "our DFT code", "known_error": "In our tests on over 100 crystals, our DFT code's and VASP's mean charges of an element differed by 0.01 e in the median, and by about 0.3 e at most, in perchlorates, where our DFT code's match a calculation with all the electrons."}, "notes": ["Sites are numbered by element in the order of the structure's list, and are given only where an element's atoms differ by 0.05 e or more.", "A Bader charge is not an oxidation state: in a salt it's usually smaller, and in an alloy it also counts how the atoms share the space.", "Our own script averages the atoms' charges, and gives any maximum of the density on a bond between two like atoms of a non-metal or metalloid to those atoms.", "The values leave out spin–orbit coupling.", "The remaining notes are on the crystal's structure and ground state.", "A real form can lie above another if it is made at high pressure or temperature. DFT can also misrank two forms, as r²SCAN puts rutile above anatase, and hcp Co above bcc.", "In a wide-gap oxide of Ti, V, Nb, Ta, Mo or W, the gap in r²SCAN+rVV10 is typically 0 to 15% below the measured edge of absorption, by our tests."], "values": {"mean_charges_e": {"Hf": 2.82, "Mo": 2.78, "O": -1.05}, "charges_of_unlike_sites_e": {"O1": -1.1, "O2": -0.9, "O3": -1.09, "O4": -1.1}, "mean_basin_volumes_Å3": {"Hf": 10.0, "Mo": 10.8, "O": 16.8}}, "structure": {"cell": {"a": 10.069, "c": 11.401}, "sites": [["Hf", "2b", 0, 0, 0], ["Hf", "4f", "1/3", "2/3", 0.0296], ["Mo", "12i", 0.0166, 0.3429, 0.6529], ["O", "12i", 0.0052, 0.1693, 0.1047], ["O", "12i", 0.0514, 0.3643, 0.8001], ["O", "12i", 0.1634, 0.4966, 0.1307], ["O", "12i", 0.1618, 0.5008, 0.5721]], "relaxed_in": "r²SCAN+rVV10", "starting_structure": "a calculated one from the Materials Project"}, "ground_state": {"method": "r²SCAN+rVV10", "program": "our DFT code", "energy_above_hull_meV_per_atom": 22, "magnetic_order": "none"}, "notes_on_the_results": {"notes": ["The remaining notes are on the crystal's structure and ground state.", "The crystal lies 22 meV per atom above another structure of this formula, one from the Materials Project in space group C2/c."]}, "run_times": {"this_property": ["Our DFT code, r²SCAN+rVV10 single point with Bader charges (66 atoms, 4×4×4 k-mesh): 69 s on 16 vCPUs (AMD EPYC)."]}}